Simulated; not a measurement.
{"formula": "Bi4GeTe7", "space_group": "P-3m1", "property": "spin–orbit splittings at the band edges", "method": {"name": "r²SCAN with spin–orbit coupling", "program": "dft", "known_error": "In our tests on 11 semiconductors with no atom heavier than tellurium, r²SCAN's split-off energies were typically 5% under the measured ones (in Carrier and Wei, arXiv:cond-mat/0403409), while its gaps are usually too narrow, and its spin splittings have had only one test against measurement (Sakano et al., arXiv:1205.3005)."}, "notes": ["The bands, and so the gap, were made self-consistent with spin–orbit coupling, with no atom moved.", "The remaining notes are on the crystal's structure and ground state.", "Without spin–orbit coupling, the gap in r²SCAN+rVV10 of a compound of Pb, Bi or Po can be far wider than the real one, as it is in PbTe and Bi₂Te₃.", "With spin–orbit coupling a gap in r²SCAN+rVV10 is usually too narrow, so it needn't be nearer the real one than the gap without."], "values": {"r²SCAN_gap_without_the_coupling_eV": 0.81, "r²SCAN_gap_with_the_coupling_eV": 0.0}, "measured": ["Measured: band gap 0.21 eV (electrical resistivity).", "Measured: band gap 0.22 eV (0 K)."], "structure": {"cell": {"a": 4.359, "c": 24.436}, "sites": [["Bi", "2d", "1/3", "2/3", 0.1523], ["Bi", "2d", "1/3", "2/3", 0.4159], ["Ge", "1a", 0, 0, 0], ["Te", "1b", 0, 0, 0.5], ["Te", "2c", 0, 0, 0.2231], ["Te", "2d", "1/3", "2/3", 0.6549], ["Te", "2d", "1/3", "2/3", 0.9329]], "relaxed_in": "r²SCAN+rVV10", "starting_structure": "a calculated one from the Materials Project"}, "ground_state": {"method": "r²SCAN+rVV10", "program": "dft", "energy_above_hull_meV_per_atom": 11, "magnetic_order": "none"}, "notes_on_the_results": {"notes": ["With the coupling any gap is under 0.05 eV in this functional, so there are no band edges to tell of."]}, "run_times": {"this_property": ["r²SCAN single point, 2 runs (12 atoms): 5 s (27 k-points) and 32 s (144 k-points) on 4 vCPUs (AMD EPYC).", "r²SCAN single point with band energies (12 atoms, 98 k-points, bands at 39 k-points): 11 s on 16 vCPUs (AMD EPYC).", "r²SCAN single point with band energies (12 atoms, 98 k-points, bands at 3 k-points): 11 s on 4 vCPUs (AMD EPYC).", "r²SCAN+SOC single point with band energies (12 atoms, 36 k-points, with a search for the band edges): 4.6 min on 16 vCPUs (AMD EPYC).", "Together these used 80 vCPU-minutes."]}}